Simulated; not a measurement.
{"formula": "AgIrBr6", "space_group": "C2/m", "property": "relaxed structure and formation energy", "method": {"name": "r²SCAN+rVV10", "program": "dft", "known_error": "On crystals of molecules or chains in our tests, it missed measured formation enthalpies by 0.07 eV per atom and volumes by 3% on average. Its competing phases and elements may have used any of our builds. Put on one zero, their energies agreed within 0.13 meV per atom in nine of ten, but about one magnetic run in fifty ended in another state."}, "notes": ["A learned potential took the relaxation's first steps, and DFT finished it. No distortion of lower symmetry was looked for, except any that an order of spins or orbitals brings, so the crystal may be unstable against one.", "The hull is built from a list of measured and predicted phases of these elements, in the same method. Most of those were relaxed by a learned potential and then loosely by DFT, which in a few left the potential's cell as it was.", "In our tests the cohesive energies of 22 transition metals missed by 0.4 eV per atom on average, and a compound carries its elements' errors in proportion.", "The states at the Fermi level are averaged over about 0.1 eV.", "A label such as Br1 counts that element's sites, in the structure's order.", "The formation energy is relative to fcc Ag, fcc Ir and solid Br₂.", "Our list of phases has no other structure of this formula, so none was compared."], "caution": "Some of these results are doubtful; see the notes after them.", "values": {"formation_energy_eV_per_atom": -0.241, "energy_above_hull_meV_per_atom": 69, "cohesive_energy_eV_per_atom": 2.7, "band_gap_eV": 0.0, "states_at_fermi_level_per_eV_per_atom": 0.51, "unenhanced_sommerfeld_coefficient_mJ_per_K2_per_mol_of_atoms": 1.19, "density_g_per_cm3": 5.47, "volume_Å3_per_atom": 29.58, "magnetic_order": "none", "formation_energy_with_spin_orbit_eV_per_atom": -0.25, "band_gap_with_spin_orbit_eV": 0.0, "states_at_fermi_level_with_spin_orbit_per_eV_per_atom": null, "dimensions_of_bonding": 1, "is_polar": false, "nearest_neighbours_Å": {"Ir–Br": 2.46, "Ag–Br": 2.57}, "neighbours": {"Ag": "6 Br (4 at 2.57 and 2 at 3.28 Å)", "Ir": "6 Br (2 at 2.46 and 4 at 2.49 Å) [IrBr₆ octahedron, angles 86 to 94°]", "Br1": "1 Ir at 2.46 Å and 1 Ag at 3.28 Å (Ir–Br–Ag 72°)", "Br2": "1 Ir at 2.49 Å and 1 Ag at 2.57 Å (Ir–Br–Ag 86°)"}, "shortest_distances_of_other_pairs_Å": {"Ag–Ir": 3.44}, "lowest_mixture_of_other_formulas": [{"formula": "IrBr3", "space_group": "Fddd", "share_of_atoms": 0.5, "formation_energy_eV_per_atom": -0.388, "structure_is_by_analogy": true}, {"formula": "Ag3Br4", "space_group": "C2/m", "share_of_atoms": 0.292, "formation_energy_eV_per_atom": -0.397, "structure_is_by_analogy": true}, {"formula": "Br2", "share_of_atoms": 0.208}], "energy_above_that_mixture_meV_per_atom": 69}, "structure": {"cell": {"a": 8.328, "b": 8.619, "c": 6.879, "beta": 106.56}, "sites": [["Ag", "2a", 0, 0, 0], ["Ir", "2c", 0, 0, 0.5], ["Br", "4i", 0.2795, 0, 0.4469], ["Br", "8j", 0.0933, 0.1974, 0.7737]], "relaxed_in": "r²SCAN+rVV10", "before_relaxation": {"source": "a calculated one from the Alexandria database", "space_group": "C2/m", "cell": {"a": 8.505, "b": 9.261, "c": 6.993, "beta": 101.16}, "sites": [["Ag", "2a", 0, 0, 0], ["Ir", "2c", 0, 0, 0.5], ["Br", "4i", 0.2677, 0, 0.4092], ["Br", "8j", 0.092, 0.1856, 0.7592]]}}, "notes_on_the_results": {"notes": ["The values with spin–orbit coupling rest on a further run, with no atom moved. All the others leave it out. The states vary steeply with energy near the Fermi level, so their average can be far from the density at that level itself.", "Through its 6 Br, Ag shares faces with 2 Ir. Through its 6 Br, Ir shares faces with 2 Ag.", "The strongest bonds, judged by their lengths, form chains, and the shortest contact between those is Br–Br at 3.34 Å.", "No lower state came from starting with parallel or opposed spins. The first, coarse run had moments, which died in the relaxation.", "In our runs, under 1% of the halogen-rich crystals that began from a measured structure were metals without moments. So the real crystal may distort, split its valences or take moments, and have a gap, though HSE06 seldom opened one in such a metal's own structure."]}, "run_times": {"relaxation_and_ground_state": ["The learned potential PET-MAD, first guess at the structure, which DFT may not use (8 atoms): 12 s on 4 vCPUs (Intel Xeon).", "r²SCAN+rVV10 single point, 8 runs (8 atoms): from 9 s (96 k-points, light settings) to 20 s (45 k-points, spin-polarised) on 4 vCPUs (Intel Xeon), summing to 1.9 min.", "r²SCAN+rVV10 single point, 8 runs (16 atoms, spin-polarised, light settings): from 8 s to 26 s (both of those: 48 k-points) on 16 vCPUs (Intel Xeon), summing to 1.9 min.", "r²SCAN+rVV10 relaxation, 4 runs (8 atoms): from 15 s (360 k-points, 5 steps) to 47 s (180 k-points, spin-polarised, 7 steps) on 16 vCPUs (Intel Xeon), summing to 2.1 min.", "r²SCAN+rVV10 single point with band energies (8 atoms, 245 k-points, bands at 268 k-points): 10 s on 16 vCPUs (Intel Xeon).", "r²SCAN+rVV10 single point with density of states (8 atoms, 100 k-points, 800-point k-mesh for the density of states): 8 s on 16 vCPUs (Intel Xeon).", "r²SCAN+rVV10+SOC single point with density of states (8 atoms, 100 k-points, 800-point k-mesh for the density of states): 2.5 min on 16 vCPUs (Intel Xeon).", "Together these used 2.0 vCPU-hours."]}}